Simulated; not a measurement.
{"formula": "Ca2Pd4Ge3Bi", "space_group": "P-4m2", "property": "orbital make-up of the electronic states", "method": {"name": "r²SCAN, with Löwdin's projections of the states", "program": "our DFT code", "known_error": "In our tests on 61 crystals, our DFT code and VASP agreed within 0.05 eV on a centre and 1 point on a share nine times in ten, but another choice of orbitals often changes a share by 10 to 60% of itself, and typically moves a centre by 0.1 eV, or by 0.3 for an early metal's d and 0.7 for a metal's p."}, "notes": ["Our DFT code projects the states on free atoms' orbitals, made orthogonal by Löwdin's method, and our own script averages over energy, so counts and shares are approximate.", "A shell's centre is the mean energy of the middle 80% of its filled states, over all its element's atoms, and its marks are the means around their 10% and 90% points. Its count includes its share of the bonds, so a formally empty shell has one too.", "Energies are from the Fermi level, and states are counted down to −12 eV, or −17 for Ge 4s, Ge 4p, Bi 6s and Bi 6p. A shell may have gaps between its marks, so its centre is a mean and needn't be a level. Weight in a distant band can pull a mark far out, and the centre too.", "Densities of states are of both spins, and are converged to about 5%, except beside narrow peaks and in dips. Those at the Fermi level are averaged over about 0.1 eV, so beside a steep edge they take in its tail.", "The rest of the states lies in shells that aren't named, such as most elements' outer s, or in no orbital, as between the atoms. Most metals' empty p shells aren't projected on, so their neighbours' counts and shares take in part of that weight.", "The empty d shell of Ca is projected on for the shares, and not for the counts.", "The d shell of Ca is wide enough to take in part of the neighbours' states, so its weight at the Fermi level can be too high.", "These states are calculated without spin–orbit coupling, which would split Bi 6p."], "structure": {"cell": {"a": 4.366, "c": 10.619}, "sites": [["Ca", "2g", 0, 0.5, 0.2358], ["Pd", "1a", 0, 0, 0], ["Pd", "1b", 0.5, 0.5, 0], ["Pd", "2g", 0, 0.5, 0.6558], ["Ge", "1c", 0.5, 0.5, 0.5], ["Ge", "2g", 0, 0.5, 0.8839], ["Bi", "1d", 0, 0, 0.5]], "relaxed_in": "r²SCAN", "starting_structure": "a calculated one from the Alexandria database"}, "values": {"filled_shells": {"Pd 4d": {"electrons_per_atom": 9.3, "centre_eV": -3.49, "lower_mark_eV": -4.9, "upper_mark_eV": -1.9}, "Ge 4s": {"electrons_per_atom": 1.6, "centre_eV": -8.75, "lower_mark_eV": -10.1, "upper_mark_eV": -2.6}, "Ge 4p": {"electrons_per_atom": 3.1, "centre_eV": -3.19, "lower_mark_eV": -5.4, "upper_mark_eV": -0.5}, "Bi 6s": {"electrons_per_atom": 1.7, "centre_eV": -11.31, "lower_mark_eV": -12.7, "upper_mark_eV": -4.0}, "Bi 6p": {"electrons_per_atom": 3.4, "centre_eV": -3.53, "lower_mark_eV": -7.1, "upper_mark_eV": -0.7}}, "states_at_the_fermi_level_per_eV_per_atom": 0.41, "mean_states_per_eV_per_atom_in_ranges_from_the_fermi_level": {"−1.5 to 0 eV": 0.47, "−0.3 to 0 eV": 0.43, "0 to 0.3 eV": 0.42, "0 to 1.5 eV": 0.39}, "shares_at_the_fermi_level_percent": {"Ge 4p": 38, "Pd 4d": 24, "Ca 3d": 15, "Bi 6p": 9, "Ge 4s": 4, "Bi 6s": 2, "the rest": 9}, "states_at_the_fermi_level_per_eV_per_atom_of_its_element": {"Ca 3d": 0.31, "Pd 4d": 0.25, "Ge 4s": 0.05, "Ge 4p": 0.53, "Bi 6s": 0.069, "Bi 6p": 0.36}}, "ground_state": {"method": "r²SCAN", "program": "our DFT code", "energy_above_hull_meV_per_atom": 87, "magnetic_order": "none"}, "notes_on_the_results": {"notes": ["Within 1.5 eV of the Fermi level the density of states, per eV and atom and averaged over about 0.1 eV, is highest (0.55) at −0.65 eV. Within 1.5 eV of the Fermi level it is lowest (0.28) at +1.30 eV."]}, "run_times": {"this_property": ["Our DFT code, r²SCAN single point with density of states, 2 runs (10 atoms, 256 k-points, 1,575-point k-mesh for the density of states): 31 to 35 s each on 16 vCPUs (AMD EPYC).", "Of these, the runs added for the analysis of the shells (methods run: r²SCAN) used 8.3 vCPU-minutes.", "Of these, the runs added for the analysis of the Fermi level (methods run: r²SCAN) used 9.3 vCPU-minutes.", "A calculation may also rest on runs that weren't added for it."]}}